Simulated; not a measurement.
{"title": "Zn(CH₃)₂(g) + H* → ZnCH₃* + CH₄(g), at a surface P atom on H-covered InP(001)-2×2", "sort": "exchange with a surface group", "process": "epitaxy on InP from the vapour, or its doping, pretreatment or contamination", "equation": "Zn(CH₃)₂(g) + H* → ZnCH₃* + CH₄(g)", "surface": "H-covered InP(001)-2×2: rows of P dimers. One atom of each dimer bears H. The site is a surface P atom. In the equation, * marks a group on the surface.", "molecules": ["dimethylzinc"], "series": [{"series": "exchange with a surface group, as the reaction changes (crystal: InP; face: (001)-2×2; cover of the other sites: H; at a surface P atom)", "what_changes": "the reaction", "here": "Zn(CH₃)₂(g) + H* → ZnCH₃* + CH₄(g)"}, {"series": "exchange with a surface group, as the crystal changes (reaction: Zn(CH₃)₂(g) + H* → ZnCH₃* + CH₄(g); face: (001)-2×2; cover of the other sites: H; at a surface P atom)", "what_changes": "the crystal", "here": "InP"}], "method": {"slab": "The slab has 7 atomic layers, and was built at the bulk's r²SCAN+rVV10 lattice constants. Its lowest two layers are held, as is the underside's ending of H on three dangling bonds in four. The top's reconstruction and cover were chosen, and weren't tested against others. For this record DFT relaxed all but the 28 held atoms of the slab's 72 (In₂₄P₃₂H₁₆), in a periodic cell of 11.77 by 11.77 Å at 90° (1.39 nm²) that is 27.5 Å high.", "dft": "Plane-wave PAW DFT in our DFT code, with a cutoff of 510 eV (around which the plane waves fade out), a 2×2 mesh of k-points shifted from Γ by 0.5 and 0.5 of a step, Gaussian smearing of 0.02 eV and a dipole correction. Each gas is one molecule in a box, at the same cutoff. Structures were converged on r²SCAN+rVV10's own forces, to 0.03 eV/Å unless a doubt says otherwise, by our optimiser, in which a learned potential only chooses the next point. Each energy is then a single point with a search for lower electronic states, magnetic ones included. The values in HSE06-D3(BJ), rev-vdW-DF2, RPBE and ωB97M-V are such single points on r²SCAN+rVV10's structures, and not those methods' own minima or saddles. RPBE has no dispersion term, so can put a state that dispersion binds, as it does a large adsorbed molecule, far too high.", "search": "Paths were searched with the potential PET-MAD (PET-MAD-S 1.6, learned from r²SCAN without spin), with D3(BJ) added. From 3 choices of reacting atoms it relaxed 121 poses with the bonds half made, tried to climb from 14 of them to saddles, and drove the bonds from 10 other starts, and found 11 paths, repeats included. A first search, which drew the gas to the group's own site, gave a higher path. This one drew it to the bare atoms beside that site. 3 of the lowest paths were then tried in DFT. The record gives one that runs downhill from the gas if there is one, and otherwise the lowest, preferring those without side reactions. Each saddle has a negative curvature in DFT, and was followed down on both sides. A lower path, or another reaction altogether, may exist. Any barrier between the gas and the path's start wasn't searched for in DFT.", "zero_point_terms": "They are harmonic, from the vibrations of 18 atoms at and around the reacting bonds, with all the others held. Each is for r²SCAN+rVV10's own states, and needn't suit a method whose value is between others.", "warnings": "The optimiser's points go through the program's interface for dynamics, which can warn of a trajectory's energy whenever the search jumps to an unrelated structure. A real change of electronic state at a given structure shows against its single point, and is then listed as a doubt."}, "known_errors": ["This sort of step hasn't been checked against measurements. Where 17 of our saddles' energies from the gas were set against experiments, mostly for small molecules on silicon and metals, r²SCAN+rVV10 was off by 0.38 eV on average (70% of their mean size), and too low in 16. On the same structures the error was 0.30 eV (55%) in rev-vdW-DF2, 0.28 eV (51%) in RPBE.", "In 94 random steps of this kind, a second search with two to four times the tries found a path more than 0.1 eV lower, or one with no barrier, in 6, where barriers averaged 1.0 eV. Six slower ones hadn't ended, and neither search can find a mechanism that wasn't among its routes.", "On our structures, mostly of non-metals, VASP's single points repeated 133 of r²SCAN+rVV10's barriers to 0.008 eV on average (1% of their mean size), and 159 reaction energies to 0.012 eV (1%). A finer k-mesh moved such values by under 0.01 eV on average (under 1%), and by 0.17 eV at most.", "Energies are electronic ones, extrapolated to no smearing, with no zero-point, thermal or entropy terms and no spin–orbit coupling. They hold for this slab and coverage, and the slab's size wasn't varied for this case."], "reacting_bonds": {"site_and_mechanism": "the molecule's C atom bonds to the surface group's H atom, and the rest of the molecule stays on the surface", "bonds_to_form": ["C74–H71"], "bonds_to_break": ["Zn73–C74", "P4–H71"], "pairs_that_the_search_drew_together": ["Zn73–P6"]}, "outcome": "One saddle was found on the path.", "values": [{"quantity": "barrier", "definition": "The energy of the saddle less that of the path's start.", "eV": {"r²SCAN+rVV10": 0.92, "HSE06-D3(BJ)": 0.99, "rev-vdW-DF2": 0.95, "RPBE": 1.03, "ωB97M-V": 1.28}, "agreement": "The slab's 4 methods with dispersion span 0.36 eV, or 39% of r²SCAN+rVV10's value.", "zero_point_term_to_add_eV": {"r²SCAN+rVV10": -0.07}}, {"quantity": "saddle's energy from the gas", "definition": "The energy of the saddle less that of the reactants apart. It's negative where the saddle lies below the gas's level.", "eV": {"r²SCAN+rVV10": 0.28, "HSE06-D3(BJ)": 0.28, "rev-vdW-DF2": 0.49, "RPBE": 1.28, "ωB97M-V": 0.67}, "agreement": "The slab's 4 methods with dispersion agree on the sign, and span 0.39 eV, or 139% of r²SCAN+rVV10's value. RPBE, without dispersion, has the same sign as r²SCAN+rVV10.", "zero_point_term_to_add_eV": {"r²SCAN+rVV10": -0.05}}, {"quantity": "reverse barrier", "definition": "The energy of the saddle less that of the path's end.", "eV": {"r²SCAN+rVV10": 1.61, "HSE06-D3(BJ)": 1.71, "rev-vdW-DF2": 1.7, "RPBE": 2.16, "ωB97M-V": 1.93}, "agreement": "The slab's 4 methods with dispersion span 0.32 eV, or 20% of r²SCAN+rVV10's value.", "zero_point_term_to_add_eV": {"r²SCAN+rVV10": -0.15}}, {"quantity": "largest rise", "definition": "Each method's own largest rise from one state to a later one, between the reactants and the products, among the states that it calculated. In r²SCAN+rVV10 it's from the path's start to the saddle.", "eV": {"r²SCAN+rVV10": 0.92, "HSE06-D3(BJ)": 0.99, "rev-vdW-DF2": 0.95, "RPBE": 1.28, "ωB97M-V": 1.28}, "agreement": "The slab's 4 methods with dispersion span 0.36 eV, or 39% of r²SCAN+rVV10's value.", "zero_point_term_to_add_eV": {"r²SCAN+rVV10": -0.07}}, {"quantity": "adsorption energy", "definition": "The energy of the path's start less that of the reactants apart. It's negative where the gas binds, before it reacts. Only places near the reacting sites were searched.", "eV": {"r²SCAN+rVV10": -0.64, "HSE06-D3(BJ)": -0.71, "rev-vdW-DF2": -0.46, "RPBE": 0.25, "ωB97M-V": -0.61}, "agreement": "The slab's 4 methods with dispersion agree on the sign, and span 0.25 eV, or 39% of r²SCAN+rVV10's value. RPBE, without dispersion, has the opposite sign to r²SCAN+rVV10.", "zero_point_term_to_add_eV": {"r²SCAN+rVV10": 0.03}}, {"quantity": "reaction energy", "definition": "The energy of the products apart less that of the reactants apart. It's negative where the step releases energy. The surface after was relaxed from this path's end, and may not be in its lowest form.", "eV": {"r²SCAN+rVV10": -1.18, "HSE06-D3(BJ)": -1.26, "rev-vdW-DF2": -1.08, "RPBE": -0.95, "ωB97M-V": -1.08}, "agreement": "The slab's 4 methods with dispersion agree on the sign, and span 0.18 eV, or 15% of r²SCAN+rVV10's value. RPBE, without dispersion, has the same sign as r²SCAN+rVV10.", "zero_point_term_to_add_eV": {"r²SCAN+rVV10": 0.07}}, {"quantity": "reaction energy before anything leaves", "definition": "The energy of the path's end less that of the reactants apart.", "eV": {"r²SCAN+rVV10": -1.32, "HSE06-D3(BJ)": -1.43, "rev-vdW-DF2": -1.21, "RPBE": -0.88, "ωB97M-V": -1.26}, "agreement": "The slab's 4 methods with dispersion agree on the sign, and span 0.22 eV, or 17% of r²SCAN+rVV10's value. RPBE, without dispersion, has the same sign as r²SCAN+rVV10.", "zero_point_term_to_add_eV": {"r²SCAN+rVV10": 0.11}}, {"quantity": "desorption energy of what leaves", "definition": "The energy of the products apart less that of the path's end. It includes the surface's relaxation afterwards, and no barrier to it was searched for.", "eV": {"r²SCAN+rVV10": 0.14, "HSE06-D3(BJ)": 0.18, "rev-vdW-DF2": 0.14, "RPBE": -0.07, "ωB97M-V": 0.18}, "agreement": "The slab's 4 methods with dispersion agree on the sign, and span 0.04 eV, or 29% of r²SCAN+rVV10's value. RPBE, without dispersion, has the opposite sign to r²SCAN+rVV10.", "zero_point_term_to_add_eV": {"r²SCAN+rVV10": -0.04}}], "rate_constants": {"about": "log₁₀ of rates in s⁻¹ over one saddle at one site, by harmonic transition-state theory. Each takes its method's energies, and r²SCAN+rVV10's quantum vibrations of the atoms that the zero-point terms cover, with those under 50 cm⁻¹ raised to that. The spread is that of the methods with dispersion. It isn't the whole error, since tunnelling, other paths, anharmonic motion and the other atoms' entropy are left out. None is given where a barrier is too low for the theory, or from a molecule that the method binds by under 3kT. They haven't been checked against measurements, and aren't rates of growth or etching.", "tables": [{"of": "From the gas over the saddle. It's for a free site and an ideal gas at 1 Torr, and holds while adsorbed molecules mostly desorb again. None is given where they would mostly fill the site.", "rates": [{"celsius": 400, "log10_per_second": {"r²SCAN+rVV10": -0.5, "HSE06-D3(BJ)": -0.5, "rev-vdW-DF2": -2.1, "RPBE": -8.0, "ωB97M-V": -3.4}, "spread_in_decades": 2.9}, {"celsius": 550, "log10_per_second": {"r²SCAN+rVV10": 0.0, "HSE06-D3(BJ)": 0.0, "rev-vdW-DF2": -1.3, "RPBE": -6.1, "ωB97M-V": -2.4}, "spread_in_decades": 2.4}, {"celsius": 700, "log10_per_second": {"r²SCAN+rVV10": 0.3, "HSE06-D3(BJ)": 0.4, "rev-vdW-DF2": -0.7, "RPBE": -4.8, "ωB97M-V": -1.7}, "spread_in_decades": 2.1}]}, {"of": "From the path's start over the saddle. The molecule can desorb instead, so this doesn't rank gases by how readily they react.", "rates": [{"celsius": 400, "log10_per_second": {"r²SCAN+rVV10": 5.9, "HSE06-D3(BJ)": 5.4, "rev-vdW-DF2": 5.7, "RPBE": null, "ωB97M-V": 3.2}, "spread_in_decades": 2.7}, {"celsius": 550, "log10_per_second": {"r²SCAN+rVV10": 7.1, "HSE06-D3(BJ)": 6.7, "rev-vdW-DF2": 6.9, "RPBE": null, "ωB97M-V": 4.9}, "spread_in_decades": 2.2}, {"celsius": 700, "log10_per_second": {"r²SCAN+rVV10": 7.9, "HSE06-D3(BJ)": 7.6, "rev-vdW-DF2": 7.8, "RPBE": null, "ωB97M-V": 6.0}, "spread_in_decades": 1.9}]}]}, "notes": ["A separate search over sites and conformers found no product of this equation alone that lies more than 0.05 eV below this path's."], "states": {"about": "All of these are r²SCAN+rVV10's, unless a key names another method. An atom's number is its place in the cell, and a bonded neighbour is any atom within about 1.3 times the sum of the covalent radii, which at a saddle can be a mere contact. Energies count from the surface before the step, with any arriving gas far away. An imaginary wavenumber is from DFT's curvature along a direction that the optimiser's model gave, so its size is a lower limit. Stiff vibrations are the harmonic ones above 1300 cm⁻¹, of the atoms around the reacting bonds alone. Bader's charges are left out where their basins were doubtful, and on a slab with covalent bonds between like atoms, where their signs can mislead. Löwdin's are on another scale, and are too positive by the electrons that their orbitals miss, as their mean shows. A slab's gap and edges are those of the whole thin slab at its k-points, surface states and underside included, so they aren't the material's own. Those points omit Γ, so they can overstate even the slab's gap, and serve only to compare states. Where a molecule has no bound empty level, its LUMO is a state of its box. The dipole is the whole cell's, and is positive where its positive end is on top.", "in_order": [{"state": "the surface before the step", "is": "a minimum", "lengths_Å": {"P4–H71": 1.42}, "stiff_vibrations_per_cm": [2394, 2395], "bonded_neighbours_Å": {"P4": "H71 1.42, P5 2.24, In14 2.64, In12 2.64", "P6": "P8 2.24, In14 2.56, In15 2.57", "H71": "P4 1.42"}, "loewdin_charges_e": {"P4": 0.06, "P6": -0.22, "H71": 0.06, "mean of all atoms": 0.03}, "gap_eV": {"r²SCAN+rVV10": 1.47, "HSE06-D3(BJ)": 1.91}, "band_edges_from_the_vacuum_eV": {"r²SCAN+rVV10": {"highest_filled": -5.06, "lowest_empty": -3.59}, "HSE06-D3(BJ)": {"highest_filled": -5.31, "lowest_empty": -3.4}}, "dipole_e_Å": -0.2}, {"state": "the arriving gas", "is": "a molecule of ZnC₂H₆", "lengths_Å": {"Zn73–C74": 1.91}, "bonded_neighbours_Å": {"Zn73": "C78 1.91, C74 1.91", "C74": "H77 1.09, H75 1.09, H76 1.09, Zn73 1.91"}, "loewdin_charges_e": {"Zn73": 1.16, "C74": -1.02, "mean of all atoms": 0.04}, "homo_lumo_gap_eV": {"r²SCAN+rVV10": 5.88, "HSE06-D3(BJ)": 6.15}}, {"state": "the path's start", "is": "a minimum", "energy_eV": -0.64, "lengths_Å": {"C74–H71": 3.17, "Zn73–C74": 1.93, "P4–H71": 1.42, "Zn73–P6": 2.66}, "bonded_neighbours_Å": {"P4": "H71 1.42, P5 2.24, In14 2.64, In12 2.64", "P6": "P8 2.23, In15 2.57, In14 2.57, Zn73 2.66", "H71": "P4 1.42", "Zn73": "C74 1.93, C78 1.96, P6 2.66", "C74": "H77 1.09, H75 1.09, H76 1.09, Zn73 1.93"}, "loewdin_charges_e": {"P4": 0.06, "P6": -0.31, "H71": 0.05, "Zn73": 1.21, "C74": -1.0, "mean of all atoms": 0.03}, "gap_eV": {"r²SCAN+rVV10": 1.51, "HSE06-D3(BJ)": 1.96}, "dipole_e_Å": -0.33}, {"state": "the saddle", "is": "a saddle", "energy_eV": 0.28, "lengths_Å": {"C74–H71": 1.51, "Zn73–C74": 2.08, "P4–H71": 1.72, "Zn73–P6": 2.39}, "angles_deg": {"Zn73–C74–H71": 65, "P4–H71–C74": 161}, "imaginary_wavenumber_per_cm": 1123, "bonded_neighbours_Å": {"P4": "H71 1.72, P5 2.25, In14 2.60, In12 2.64", "P6": "P8 2.23, Zn73 2.39, In15 2.59, In14 2.65", "H71": "P4 1.72", "Zn73": "C78 1.96, C74 2.08, P6 2.39", "C74": "H77 1.09, H76 1.09, H75 1.11, Zn73 2.08"}, "loewdin_charges_e": {"P4": -0.14, "P6": -0.4, "H71": 0.1, "Zn73": 1.32, "C74": -0.88, "mean of all atoms": 0.03}, "gap_eV": {"r²SCAN+rVV10": 1.49, "HSE06-D3(BJ)": 1.93}, "dipole_e_Å": -0.03}, {"state": "the path's end", "is": "a minimum", "energy_eV": -1.32, "lengths_Å": {"C74–H71": 1.09, "Zn73–C74": 3.47, "P4–H71": 3.86, "Zn73–P6": 4.75}, "bonded_neighbours_Å": {"P4": "Zn73 2.24, P5 2.26, In14 2.63, In12 2.63", "P6": "P8 2.24, In15 2.56, In14 2.57", "H71": "C74 1.09", "Zn73": "C78 1.91, P4 2.24", "C74": "H77 1.09, H76 1.09, H75 1.09, H71 1.09"}, "loewdin_charges_e": {"P4": -0.39, "P6": -0.23, "H71": 0.19, "Zn73": 1.14, "C74": -0.65, "mean of all atoms": 0.03}, "gap_eV": {"r²SCAN+rVV10": 1.46, "HSE06-D3(BJ)": 1.9}, "dipole_e_Å": -0.08, "other_bonds_since_the_reactants": "P4–Zn73 formed"}, {"state": "the surface after the step", "is": "a minimum", "lengths_Å": {"Zn73–P6": 4.52}, "stiff_vibrations_per_cm": [1449, 1451, 2390, 3033, 3115, 3119], "bonded_neighbours_Å": {"P4": "Zn73 2.24, P5 2.27, In14 2.62, In12 2.63", "P6": "P8 2.24, In15 2.57, In14 2.57", "Zn73": "C78 1.91, P4 2.24, P5 2.87"}, "loewdin_charges_e": {"P4": -0.39, "P6": -0.23, "Zn73": 1.16, "mean of all atoms": 0.03}, "gap_eV": {"r²SCAN+rVV10": 1.47, "HSE06-D3(BJ)": 1.9}, "band_edges_from_the_vacuum_eV": {"r²SCAN+rVV10": {"highest_filled": -4.97, "lowest_empty": -3.5}, "HSE06-D3(BJ)": {"highest_filled": -5.23, "lowest_empty": -3.32}}, "dipole_e_Å": -0.13, "other_bonds_since_the_reactants": "P4–Zn73 and P5–Zn73 formed"}, {"state": "the leaving gas", "is": "a molecule of CH₄", "lengths_Å": {"C74–H71": 1.09}, "bonded_neighbours_Å": {"H71": "C74 1.09", "C74": "H75 1.09, H77 1.09, H76 1.09, H71 1.09"}, "loewdin_charges_e": {"H71": 0.21, "C74": -0.65, "mean of all atoms": 0.04}, "homo_lumo_gap_eV": {"r²SCAN+rVV10": 9.74, "HSE06-D3(BJ)": 10.18}}]}, "structures": {"about": "Positions in Å of the reacting groups and the atoms that hold them, with the vacuum along +z. The slab is periodic in its plane, so two bonded atoms may be printed a cell apart. The minima and saddles are r²SCAN+rVV10's.", "the path's start": "P4 6.65 5.21 15.47; P5 5.10 6.78 15.83; P6 9.70 8.05 15.73; P8 8.14 9.62 15.44; In12 5.70 3.05 14.28; In14 8.79 6.16 14.24; In15 11.61 8.95 14.26; H71 6.99 4.89 16.80; Zn73 9.43 6.27 17.69; C74 8.07 7.11 18.79; H75 8.48 8.01 19.27; H76 7.22 7.42 18.18; H77 7.70 6.45 19.57; C78 10.70 4.96 16.99; H79 10.17 4.12 16.53; H80 11.38 5.39 16.24; H81 11.31 4.54 17.80", "the saddle": "P4 6.73 5.21 15.66; P5 5.12 6.77 15.84; P6 9.64 8.04 15.63; P8 8.09 9.62 15.42; In12 5.77 3.11 14.38; In14 8.65 6.08 14.14; In15 11.64 8.95 14.27; H71 7.49 5.69 17.13; Zn73 9.39 6.25 17.19; C74 7.74 6.38 18.45; H75 8.46 6.91 19.10; H76 6.91 7.07 18.29; H77 7.40 5.51 19.01; C78 10.86 4.98 17.04; H79 10.50 3.97 16.86; H80 11.53 5.27 16.22; H81 11.46 4.96 17.96", "the path's end": "P4 6.69 5.19 15.51; P5 5.10 6.76 15.81; P6 9.72 8.02 15.79; P8 8.16 9.59 15.44; In12 5.71 3.08 14.27; In14 8.79 6.17 14.28; In15 11.58 8.94 14.28; H71 6.47 7.76 18.38; Zn73 6.80 4.81 17.72; C74 7.31 7.97 19.04; H75 8.24 7.68 18.57; H76 7.34 9.04 19.24; H77 7.18 7.44 19.98; C78 6.82 4.40 19.59; H79 6.77 3.32 19.74; H80 7.73 4.77 20.06; H81 5.96 4.86 20.08"}, "run_times": ["relaxations with the learned potential PET-MAD and D3(BJ) (72 atoms): 21 s on 8 vCPUs (AMD EPYC).", "search for the step's paths with the learned potential PET-MAD and D3(BJ), 2 runs (81 atoms): 1,164 to 1,434 s each on 16 vCPUs (AMD EPYC, Intel Xeon).", "r²SCAN+rVV10 relaxation in our DFT code, with the learned potential PET-MAD choosing the steps, 11 runs (72 to 81 atoms): 38 to 453 s each on 16 vCPUs (AMD EPYC, Intel Xeon).", "r²SCAN+rVV10 single point in our DFT code, with a search for lower electronic states, 17 runs (72 to 81 atoms): 74 to 367 s each on 16 vCPUs (AMD EPYC, Intel Xeon).", "r²SCAN+rVV10 relaxation of a molecule in our DFT code, with the learned potential PET-MAD choosing the steps, 3 runs (5 to 9 atoms): 16 to 66 s each on 8 vCPUs (AMD EPYC, Intel Xeon).", "r²SCAN+rVV10 single point of a molecule in our DFT code, with a search for lower electronic states, 3 runs (5 to 9 atoms): 17 to 44 s each on 8 vCPUs (AMD EPYC, Intel Xeon).", "r²SCAN+rVV10 search for saddles and their ends in our DFT code, with the learned potential PET-MAD choosing the steps, 2 runs (81 atoms): 1,324 to 1,874 s each on 16 vCPUs (AMD EPYC, Intel Xeon).", "rev-vdW-DF2 single point of a molecule in our DFT code, with a search for lower electronic states, 3 runs (5 to 9 atoms): 22 to 94 s each on 8 vCPUs (Intel Xeon).", "RPBE single point of a molecule in our DFT code, with a search for lower electronic states, 3 runs (5 to 9 atoms): 14 to 56 s each on 8 vCPUs (Intel Xeon).", "HSE06-D3(BJ) single point of a molecule in our DFT code, with a search for lower electronic states, 3 runs (5 to 9 atoms): 23 to 121 s each on 8 vCPUs (Intel Xeon).", "ωB97M-V single point of a molecule in our DFT code, with a search for lower electronic states, 3 runs (5 to 9 atoms): 61 to 247 s each on 8 vCPUs (Intel Xeon).", "rev-vdW-DF2 single point in our DFT code, with a search for lower electronic states (72 atoms): 45 s on 16 vCPUs (AMD EPYC).", "RPBE single point in our DFT code, with a search for lower electronic states (72 atoms): 36 s on 16 vCPUs (AMD EPYC).", "HSE06-D3(BJ) single point in our DFT code, with a search for lower electronic states (72 atoms): 21 s on one H200.", "ωB97M-V single point in our DFT code, with a search for lower electronic states (72 atoms): 55 s on one H200.", "rev-vdW-DF2 single points on 4 structures in our DFT code, with a search for lower electronic states, 2 runs (81 atoms): 332 to 431 s each on 16 vCPUs (AMD EPYC, Intel Xeon).", "RPBE single points on 4 structures in our DFT code, with a search for lower electronic states, 2 runs (81 atoms): 333 to 434 s each on 16 vCPUs (AMD EPYC 9755, Intel Xeon).", "HSE06-D3(BJ) single points on 4 structures in our DFT code, with a search for lower electronic states (81 atoms): 4,863 s on 16 vCPUs (AMD EPYC 9755).", "ωB97M-V single points on 4 structures in our DFT code, with a search for lower electronic states (81 atoms): 11,611 s on 16 vCPUs (Intel Xeon).", "r²SCAN+rVV10 force constants by finite differences in our DFT code, 10 runs (72 to 81 atoms): 269 to 3,650 s each on 16 vCPUs (AMD EPYC, Intel Xeon).", "r²SCAN+rVV10 force constants by finite differences in our DFT code, 3 runs (5 to 9 atoms): 99 to 778 s each on 8 vCPUs (Intel Xeon).", "HSE06-D3(BJ) single points on 4 structures in our DFT code, with a search for lower electronic states (81 atoms): 98 s on one H100.", "ωB97M-V single points on 4 structures in our DFT code, with a search for lower electronic states (81 atoms): 230 s on one H100.", "search for the lowest product with the learned potential PET-MAD and D3(BJ) (81 atoms): 193 s on 16 vCPUs (AMD EPYC)."]}